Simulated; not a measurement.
{"formula": "WMo2Te4Se2", "space_group": "P-6m2", "property": "orbital make-up of the electronic states", "method": {"name": "r²SCAN+rVV10, with Löwdin's projections of the states", "program": "our DFT code", "known_error": "In our tests on 61 crystals, our DFT code and VASP agreed within 0.05 eV on a centre and 1 point on a share nine times in ten, but another choice of orbitals often changes a share by 10 to 60% of itself, and typically moves a centre by 0.1 eV, or by 0.3 for an early metal's d and 0.7 for a metal's p."}, "notes": ["Our DFT code projects the states on free atoms' orbitals, made orthogonal by Löwdin's method, and our own script averages over energy, so counts and shares are approximate.", "A shell's centre is the mean energy of the middle 80% of its filled states, over all its element's atoms, and its marks are the means around their 10% and 90% points. Its count includes its share of the bonds, so a formally empty shell has one too.", "Energies are from the valence-band top, and states are counted down to −17 eV. A shell may have gaps between its marks, so its centre is a mean and needn't be a level. Weight in a distant band can pull a mark far out, and the centre too.", "The shares of the highest filled and the lowest empty state are means over any states that are degenerate with them. Those within 0.3 eV can differ, since a flatter band nearby can outweigh that state.", "The rest of the states lies in shells that aren't named, such as most elements' outer s, or in no orbital, as between the atoms. Most metals' empty p shells aren't projected on, so their neighbours' counts and shares take in part of that weight.", "These states are calculated without spin–orbit coupling, which would split Se 4p, Te 5p and W 5d.", "The remaining notes are on the crystal's structure and ground state.", "Without spin–orbit coupling, a narrow gap in r²SCAN+rVV10 of a compound of Sb, Te, Hg or Tl can be too wide as well as too narrow.", "With spin–orbit coupling a gap in r²SCAN+rVV10 is usually too narrow, so it needn't be nearer the real one than the gap without."], "values": {"filled_shells": {"W 5d": {"electrons_per_atom": 4.9, "centre_eV": -3.22, "lower_mark_eV": null, "upper_mark_eV": -1.0}, "Mo 4d": {"electrons_per_atom": 5.5, "centre_eV": -2.23, "lower_mark_eV": -6.2, "upper_mark_eV": -0.4}, "Te 5s": {"electrons_per_atom": 1.8, "centre_eV": -11.26, "lower_mark_eV": -12.5, "upper_mark_eV": -6.6}, "Te 5p": {"electrons_per_atom": 4.1, "centre_eV": -3.04, "lower_mark_eV": -5.3, "upper_mark_eV": -0.8}, "Se 4p": {"electrons_per_atom": 4.3, "centre_eV": -3.86, "lower_mark_eV": -6.1, "upper_mark_eV": -1.8}}, "shares_within_0.3_eV_of_the_valence_band_top_percent": {"Mo 4d": 53, "Te 5p": 37, "W 5d": 4, "Se 4p": 1, "the rest": 4}, "shares_within_0.3_eV_of_the_conduction_band_bottom_percent": {"W 5d": 85, "Se 4p": 6, "the rest": 9}, "shares_of_the_highest_filled_state_percent": {"Mo 4d": 82, "Te 5p": 14, "W 5d": 1, "the rest": 2}, "shares_of_the_lowest_empty_state_percent": {"W 5d": 85, "Se 4p": 4, "the rest": 11}}, "structure": {"cell": {"a": 3.451, "c": 21.523}, "sites": [["W", "1a", 0, 0, 0], ["Mo", "2h", "1/3", "2/3", 0.3167], ["Te", "2g", 0, 0, 0.2317], ["Te", "2g", 0, 0, 0.4017], ["Se", "2h", "1/3", "2/3", 0.0751]], "relaxed_in": "r²SCAN+rVV10", "starting_structure": "a calculated one from the Alexandria database"}, "ground_state": {"method": "r²SCAN+rVV10", "program": "our DFT code", "energy_above_hull_meV_per_atom": 42, "magnetic_order": "none"}, "notes_on_the_results": {"notes": ["Part of W 5d lies far down, among the s bands, which pull its lower mark down to −7.9 eV, so that isn't given as a value."]}, "run_times": {"this_property": ["Our DFT code, r²SCAN+rVV10 single point with density of states (9 atoms, 300 k-points, 1,083-point k-mesh for the density of states): 22 s on 16 vCPUs (AMD EPYC)."]}}